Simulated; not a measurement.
{"formula": "NaInThCl6", "space_group": "P-31c", "property": "refractive index and optical absorption", "method": {"name": "r²SCAN+rVV10 by independent particles, moved to HSE06's gap, without excitons, local fields, phonons or spin–orbit coupling", "program": "dft", "known_error": "In our tests on 54 crystals with direct gaps over 1.2 eV, it missed the refractive index measured below the gap by 3% on average, while Abbe numbers were about a quarter too high, and absorption near the edge was often only half the measured."}, "notes": ["The onsets rest on HSE06's gap, which is too narrow in such halides, and leave out excitons, which lower a real edge and so take back part of that error. In our tests on five, that gap lay from 1.5 eV under the measured edge of absorption to 0.3 above it.", "The remaining notes are on the crystal's structure and ground state.", "The gap of a halide in r²SCAN+rVV10 is typically 25 to 35% too narrow, by our tests."], "structure": {"cell": {"a": 7.145, "c": 12.911}, "sites": [["Na", "2c", "1/3", "2/3", 0.25], ["In", "2b", 0, 0, 0], ["Th", "2d", "2/3", "1/3", 0.25], ["Cl", "12i", 0.0089, 0.3731, 0.6313]], "relaxed_in": "r²SCAN+rVV10", "starting_structure": "a calculated one from the Alexandria database"}, "values": {"refractive_index_at_long_wavelengths": 1.77, "electronic_permittivity": 3.13, "refractive_index_at_589_nm": 1.81, "birefringence_at_long_wavelengths": 0.007, "birefringence_at_589_nm": 0.005, "abbe_number": 26, "onset_of_direct_absorption_at_1_per_μm_eV": 4.66, "onset_above_band_gap_eV": 0.35, "onset_of_direct_absorption_at_10_per_μm_eV": 4.91, "direct_absorption_at_589_nm_per_μm": 0, "efficiency_of_an_ideal_solar_cell_0.5_μm_thick_by_direct_absorption_percent": 0.0}, "ground_state": {"method": "r²SCAN+rVV10", "program": "dft", "energy_above_hull_meV_per_atom": 57, "magnetic_order": "none"}, "notes_on_the_results": {"notes": ["Every transition is moved up by 1.06 eV, which makes the least direct gap 4.51 eV, as in HSE06. The band gap in HSE06 is 4.32 eV, and without phonons nothing is absorbed between the two.", "The transition across r²SCAN+rVV10's least direct gap, at Γ, is forbidden or nearly so: its Kane energy 2|p|²/m is under 0.01 eV. The first transition at that point whose mean Kane energy is 1 eV or more lies 0.62 eV higher.", "Some polarisation reaches 1 per μm at 4.63 eV, and at 4.76 eV all of them do, a spread of 0.13 eV. By axis, it is first reached at 4.76 eV across c and 4.63 eV along c.", "Up to 12 eV, the mean ε₂, smoothed by 0.1 eV, has peaks of 2.7 at 5.5 eV, 3.6 at 6.8 eV, 4.2 at 7.6 eV and 3.7 at 10.8 eV.", "Spin–orbit coupling, which is left out, narrows the band gap by 0.05 eV, but hardly changes the least direct one."]}, "run_times": {"this_property": ["HSE06 single point with band energies (18 atoms, 12 k-points, bands at 3 k-points): 19 s on 16 vCPUs (AMD EPYC).", "r²SCAN+rVV10 single point with independent-particle optics (18 atoms, 48 k-points, 199 bands, k·p interpolation between the k-points): 2.9 min on 4 vCPUs (Intel Xeon).", "r²SCAN+rVV10 single point with independent-particle optics (18 atoms, 48 k-points, 1 k-point for the optics, 65 empty bands): 68 s on 4 vCPUs (Intel Xeon).", "Together these used 21 vCPU-minutes."]}}